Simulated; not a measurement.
{"formula": "TiPdGe", "space_group": "Pnma", "property": "electric field gradients and quadrupole couplings", "method": {"name": "r²SCAN", "program": "our DFT code", "known_error": "In our tests on 74 crystals, 83 quadrupole couplings of various elements lay typically 10% from the measured ones, and within 25% four times in five, though small ones can be far off."}, "notes": ["The gradients are for atoms at rest. Vzz is the tensor's principal value of largest size. A coupling is the size of eQVzz/h, for the isotope's tabulated quadrupole moment Q (Stone, IAEA, INDC(NDS)-0833, 2021).", "The gradient at Pd is what is left of large parts that cancel. In our repeats of gradients over 0.3 × 10²¹ V/m² that passed our other checks, our DFT code's and VASP's sizes differed by over a quarter at 3 of 36 sites of Pd and 12 of 55 of Pt."], "caution": "Some of these results are doubtful; see the notes after them.", "structure": {"cell": {"a": 6.395, "b": 3.844, "c": 7.551}, "sites": [["Ti", "4c", 0.0346, 0.25, 0.1832], ["Pd", "4c", 0.1431, 0.25, 0.5616], ["Ge", "4c", 0.2429, 0.25, 0.876]], "relaxed_in": "r²SCAN", "starting_structure": "a calculated one from the Materials Project"}, "values": {"sites": {"Ti": {"Vzz_1e21_V_per_m2": -1.2, "asymmetry": 0.13, "Vzz_axis": "towards a neighbouring Pd", "isotope": "49Ti", "quadrupole_coupling_size_MHz": 7.19, "highest_NQR_line_MHz": 1.54}, "Pd": {"Vzz_1e21_V_per_m2": 0.41, "asymmetry": 0.36, "isotope": "105Pd", "quadrupole_coupling_size_MHz": 6.55, "highest_NQR_line_MHz": 1.92}, "Ge": {"Vzz_1e21_V_per_m2": 3.34, "asymmetry": 0.54, "isotope": "73Ge", "quadrupole_coupling_size_MHz": 15.8, "highest_NQR_line_MHz": 2.57}}}, "ground_state": {"method": "r²SCAN", "program": "our DFT code", "energy_above_hull_meV_per_atom": 0, "magnetic_order": "none"}, "notes_on_the_results": {"notes": ["Among the atoms of Ti, Vzz lies along 2 different directions.", "At Pd and Ge, a coarser mesh of k-points may change the gradient by up to a quarter, or by 0.04 × 10²¹ V/m² where it is small.", "The remaining notes are on the crystal's structure and ground state.", "The ground state's bands, in r²SCAN, touch or overlap only slightly, and that functional can close a real gap."]}, "run_times": {"this_property": ["Our DFT code, r²SCAN single point with electric field gradients (12 atoms, 1,008 k-points): 19 s on 16 vCPUs (AMD EPYC).", "Our DFT code, r²SCAN single point with electric field gradients (12 atoms, 480 k-points): 30 s on 4 vCPUs (AMD EPYC).", "Together these used 7.1 vCPU-minutes."]}}